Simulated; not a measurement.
{"formula": "Cu6Zn2Al", "space_group": "C2/m", "property": "relaxed structure and formation energy", "method": {"name": "r²SCAN", "program": "dft", "known_error": "On alloys and other crystals with few anions or none in our tests, it missed measured formation enthalpies by 0.05 eV per atom and volumes by 1.5% on average. Its competing phases and elements may have used any of our builds. Put on one zero, their energies agreed within 0.13 meV per atom in nine of ten, but about one magnetic run in fifty ended in another state."}, "notes": ["A learned potential took the relaxation's first steps, and DFT finished it. No distortion of lower symmetry was looked for, except any that an order of spins or orbitals brings, so the crystal may be unstable against one.", "The hull is built from a list of measured and predicted phases of these elements, in the same method. Most of those were relaxed by a learned potential and then loosely by DFT, which in a few left the potential's cell as it was.", "In our tests the cohesive energies of 22 transition metals missed by 0.4 eV per atom on average, and a compound carries its elements' errors in proportion.", "The states at the Fermi level are averaged over about 0.1 eV.", "A label such as Cu1 counts that element's sites, in the structure's order.", "The formation energy is relative to fcc Cu, hcp Zn and fcc Al.", "Our list of phases has no other structure of this formula, so none was compared."], "values": {"formation_energy_eV_per_atom": -0.105, "energy_above_hull_meV_per_atom": 38, "cohesive_energy_eV_per_atom": 3.43, "band_gap_eV": 0.0, "states_at_fermi_level_per_eV_per_atom": 0.26, "unenhanced_sommerfeld_coefficient_mJ_per_K2_per_mol_of_atoms": 0.62, "density_g_per_cm3": 8.15, "volume_Å3_per_atom": 12.21, "magnetic_order": "none", "dimensions_of_bonding": 3, "is_polar": false, "nearest_neighbours_Å": {"Cu–Zn": 2.49, "Cu–Cu": 2.5, "Cu–Al": 2.56}, "neighbours": {"Cu1": "3 Zn (1 at 2.51 and 2 at 2.56 Å), 8 Cu at 2.53 to 2.66 Å and 1 Al at 2.56 Å [cuboctahedron]", "Cu2": "5 Cu (1 at 2.55, 2 at 2.65 and 2 at 2.66 Å), 3 Al at 2.56 Å and 4 Zn (2 at 2.58, 1 at 2.60 and 1 at 2.61 Å) [cuboctahedron]", "Cu3": "3 Zn (1 at 2.49 and 2 at 2.59 Å) and 9 Cu at 2.50 to 2.61 Å [cuboctahedron]", "Zn": "10 Cu at 2.49 to 2.61 Å and 2 Al at 2.70 Å [cuboctahedron]", "Al": "8 Cu at 2.56 Å and 4 Zn at 2.70 Å [cuboctahedron]"}, "shortest_distances_of_other_pairs_Å": {"Zn–Zn": 3.76, "Al–Al": 3.76}, "lowest_mixture_of_other_formulas": [{"formula": "Cu10Al3", "space_group": "P6_3/m", "share_of_atoms": 0.481, "formation_energy_eV_per_atom": -0.188, "structure_is_by_analogy": true}, {"formula": "Cu3Zn", "space_group": "Pm-3m", "share_of_atoms": 0.265, "formation_energy_eV_per_atom": -0.076, "structure_is_by_analogy": true}, {"formula": "Cu5Zn8", "space_group": "I-43m", "share_of_atoms": 0.253, "formation_energy_eV_per_atom": -0.126, "structure_is_from": "the Materials Project"}], "energy_above_that_mixture_meV_per_atom": 38}, "structure": {"cell": {"a": 7.921, "b": 3.762, "c": 7.653, "beta": 105.49}, "sites": [["Cu", "4i", 0.0037, 0, 0.3358], ["Cu", "4i", 0.3353, 0, 0.1109], ["Cu", "4i", 0.3367, 0, 0.4448], ["Zn", "4i", 0.3254, 0, 0.7671], ["Al", "2a", 0, 0, 0]], "relaxed_in": "r²SCAN", "before_relaxation": {"source": "a calculated one from the Alexandria database", "space_group": "C2/m", "cell": {"a": 8.032, "b": 3.814, "c": 7.742, "beta": 105.05}, "sites": [["Cu", "4i", 0.0035, 0, 0.3354], ["Cu", "4i", 0.3348, 0, 0.1099], ["Cu", "4i", 0.3368, 0, 0.444], ["Zn", "4i", 0.3263, 0, 0.7669], ["Al", "2a", 0, 0, 0]]}}, "notes_on_the_results": {"notes": ["The relaxed crystal is itself among the listed phases, one from Alexandria.", "No lower state came from starting with parallel spins."]}, "run_times": {"relaxation_and_ground_state": ["The learned potential PET-MAD, first guess at the structure, which DFT may not use (9 atoms): 12 s on 4 vCPUs (AMD EPYC).", "r²SCAN single point, 4 runs (9 atoms): from 11 s (80 k-points, spin-polarised) to 22 s (300 k-points, spin-polarised, light settings) on 4 vCPUs (AMD EPYC), summing to 68 s.", "r²SCAN single point (9 atoms, 800 k-points): 10 s on 16 vCPUs (AMD EPYC).", "r²SCAN relaxation (9 atoms, 384 k-points, 5 steps): 12 s on 16 vCPUs (AMD EPYC).", "r²SCAN single point with band energies (9 atoms, 450 k-points, bands at 546 k-points): 14 s on 16 vCPUs (AMD EPYC).", "Together these used 15 vCPU-minutes."]}}